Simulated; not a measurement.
{"formula": "IrTe2", "space_group": "Pa-3", "property": "Bader charges", "method": {"name": "r²SCAN, with Bader's analysis of the density", "program": "our DFT code", "known_error": "In our tests on over 100 crystals, our DFT code's and VASP's mean charges of an element differed by 0.01 e in the median, and by about 0.3 e at most, in perchlorates, where our DFT code's match a calculation with all the electrons."}, "notes": ["A Bader charge is not an oxidation state: in a salt it's usually smaller, and in an alloy it also counts how the atoms share the space.", "Our own script averages the atoms' charges, and gives any maximum of the density on a bond between two like atoms of a non-metal or metalloid to those atoms.", "Electrons between the atoms, as in an electride, count as an atom's unless the density has a maximum there.", "The values leave out spin–orbit coupling."], "caution": "The crystal's structure or ground state is in some doubt; see the notes after the results.", "values": {"mean_charges_e": {"Ir": -0.4, "Te": 0.2}, "mean_basin_volumes_Å3": {"Ir": 20.3, "Te": 24.2}}, "structure": {"cell": {"a": 6.502}, "sites": [["Ir", "4a", 0, 0, 0], ["Te", "8c", 0.3663, 0.3663, 0.3663]], "relaxed_in": "r²SCAN", "starting_structure": "a calculated one from the Materials Project"}, "ground_state": {"method": "r²SCAN", "program": "our DFT code", "energy_above_hull_meV_per_atom": 98, "magnetic_order": "none"}, "notes_on_the_results": {"notes": ["The remaining notes are on the crystal's structure and ground state.", "The crystal lies 98 meV per atom above another structure of this formula, one from the Materials Project in space group Pnma.", "Another structure of this formula, a measured one (COD 9009106) in space group P-3m1, lies 61 meV per atom below the crystal."]}, "run_times": {"this_property": ["Our DFT code, r²SCAN single point with Bader charges (12 atoms, 432 k-points): 22 s on 4 vCPUs (AMD EPYC)."]}}